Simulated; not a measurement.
{"title": "H₂O(g) + C₂H₅* → OH* + C₂H₆(g), at a surface Ga atom on GaN(10-10)", "sort": "exchange with a surface group", "process": "epitaxy on GaN from the vapour, or its doping, pretreatment or contamination", "equation": "H₂O(g) + C₂H₅* → OH* + C₂H₆(g)", "surface": "GaN(10-10): the unreconstructed m-plane. It is clean but for the reacting site. The site is two bonded surface atoms (Ga and N), of which the first bears C₂H₅ and the second H. The step takes place at the first of those two atoms. In the equation, * marks a group on the surface.", "molecules": ["water"], "series": [{"series": "exchange with a surface group, as the reaction changes (crystal: GaN; face: (10-10); cover of the other sites: none; other atom's group: H; at a surface Ga atom)", "what_changes": "the reaction", "here": "H₂O(g) + C₂H₅* → OH* + C₂H₆(g)"}, {"series": "exchange with a surface group, as the crystal changes (reaction: H₂O(g) + C₂H₅* → OH* + C₂H₆(g); face: (10-10); cover of the other sites: none; other atom's group: H)", "what_changes": "the crystal", "here": "GaN, at a surface Ga atom"}, {"series": "exchange with a surface group, as the face changes (reaction: H₂O(g) + C₂H₅* → OH* + C₂H₆(g); crystal: GaN; cover of the other sites: none; other atom's group: H; at a surface Ga atom)", "what_changes": "the face", "here": "(10-10)"}], "method": {"slab": "The slab has 6 atomic layers, and was built at the bulk's r²SCAN+rVV10 lattice constants. Its lowest two layers are held, as is the underside's ending of H. The top's reconstruction and cover were chosen, and weren't tested against others. For this record DFT relaxed all but the 48 held atoms of the slab's 120 (Ga₄₈C₂H₂₂N₄₈), in a periodic cell of 12.71 by 10.35 Å at 90° (1.32 nm²) that is 25 Å high.", "dft": "Plane-wave PAW DFT in our DFT code, with a cutoff of 540 eV (around which the plane waves fade out), a 2×2 mesh of k-points shifted from Γ by 0.5 and 0.5 of a step, Gaussian smearing of 0.02 eV and a dipole correction. Each gas is one molecule in a box, at the same cutoff. Structures were converged on r²SCAN+rVV10's own forces, to 0.03 eV/Å unless a doubt says otherwise, by our optimiser, in which a learned potential only chooses the next point. Each energy is then a single point with a search for lower electronic states, magnetic ones included. The values in HSE06-D3(BJ), rev-vdW-DF2, RPBE and ωB97M-V are such single points on r²SCAN+rVV10's structures, and not those methods' own minima or saddles. RPBE has no dispersion term, so can put a state that dispersion binds, as it does a large adsorbed molecule, far too high.", "search": "Paths were searched with the potential PET-MAD (PET-MAD-S 1.6, learned from r²SCAN without spin), with D3(BJ) added. From 1 choice of reacting atoms it relaxed 240 poses with the bonds half made, tried to climb from 10 of them to saddles, and drove the bonds from 78 other starts, and found 0 paths. A path, or another reaction altogether, may exist.", "zero_point_terms": "They are harmonic, from the vibrations of 15 atoms at and around the reacting bonds, with all the others held. Each is for r²SCAN+rVV10's own states, and needn't suit a method whose value is between others."}, "known_errors": ["This sort of step hasn't been checked against measurements. Where 17 of our saddles' energies from the gas were set against experiments, mostly for small molecules on silicon and metals, r²SCAN+rVV10 was off by 0.38 eV on average (70% of their mean size), and too low in 16. On the same structures the error was 0.30 eV (55%) in rev-vdW-DF2, 0.28 eV (51%) in RPBE.", "In 94 random steps of this kind, a second search with two to four times the tries found a path more than 0.1 eV lower, or one with no barrier, in 6, where barriers averaged 1.0 eV. Six slower ones hadn't ended, and neither search can find a mechanism that wasn't among its routes.", "On our structures, mostly of non-metals, VASP's single points repeated 133 of r²SCAN+rVV10's barriers to 0.008 eV on average (1% of their mean size), and 159 reaction energies to 0.012 eV (1%). A finer k-mesh moved such values by under 0.01 eV on average (under 1%), and by 0.17 eV at most.", "Energies are electronic ones, extrapolated to no smearing, with no zero-point, thermal or entropy terms and no spin–orbit coupling. They hold for this slab and coverage, and the slab's size wasn't varied for this case."], "reacting_bonds": {"where_the_product's_search_began": "the molecule's H atom bonds to the surface group's C atom, and the rest of the molecule stays on the surface", "bonds_to_form": ["H122–C114"], "bonds_to_break": ["O121–H122", "Ga2–C114"], "pairs_that_the_search_drew_together": ["O121–Ga2"]}, "outcome": "No path for this step was found, so the barrier is unknown. One search ended thus: “The search with the potential found no path.” The product is the lowest that a separate search with the potential found, relaxed by DFT.", "values": [{"quantity": "barrier", "definition": "No path was found.", "eV": null}, {"quantity": "reaction energy", "definition": "The energy of the products apart less that of the reactants apart. It's negative where the step releases energy.", "eV": {"r²SCAN+rVV10": -0.76, "HSE06-D3(BJ)": -0.64, "rev-vdW-DF2": -0.7, "RPBE": -0.96, "ωB97M-V": -0.68}, "agreement": "The slab's 4 methods with dispersion agree on the sign, and span 0.12 eV, or 16% of r²SCAN+rVV10's value. RPBE, without dispersion, has the same sign as r²SCAN+rVV10.", "zero_point_term_to_add_eV": {"r²SCAN+rVV10": 0.06}}], "states": {"about": "All of these are r²SCAN+rVV10's, unless a key names another method. An atom's number is its place in the cell, and a bonded neighbour is any atom within about 1.3 times the sum of the covalent radii, which at a saddle can be a mere contact. Stiff vibrations are the harmonic ones above 1300 cm⁻¹, of the atoms around the reacting bonds alone. A slab's gap and edges are those of the whole thin slab at its k-points, surface states and underside included, so they aren't the material's own. Those points omit Γ, so they can overstate even the slab's gap, and serve only to compare states. Where a molecule has no bound empty level, its LUMO is a state of its box. The dipole is the whole cell's, and is positive where its positive end is on top.", "in_order": [{"state": "the surface before the step", "is": "a minimum", "lengths_Å": {"Ga2–C114": 1.97}, "bonded_neighbours_Å": {"Ga2": "C114 1.97, N23 1.97, N22 1.98, N6 1.99", "C114": "H119 1.09, H120 1.10, C115 1.53, Ga2 1.97"}, "bader_charges_e": {"Ga2": 1.55, "C114": -0.35}, "gap_eV": {"r²SCAN+rVV10": 2.7, "HSE06-D3(BJ)": 3.53}, "band_edges_from_the_vacuum_eV": {"r²SCAN+rVV10": {"highest_filled": -5.71, "lowest_empty": -3.01}, "HSE06-D3(BJ)": {"highest_filled": -6.15, "lowest_empty": -2.62}}, "dipole_e_Å": 0.29}, {"state": "the arriving gas", "is": "a molecule of H₂O", "lengths_Å": {"O121–H122": 0.96}, "stiff_vibrations_per_cm": [1642, 3812, 3915], "bonded_neighbours_Å": {"O121": "H122 0.96, H123 0.96", "H122": "O121 0.96"}, "bader_charges_e": {"O121": -1.14, "H122": 0.57}, "homo_lumo_gap_eV": {"r²SCAN+rVV10": 7.22, "HSE06-D3(BJ)": 7.97}}, {"state": "the surface after the step", "is": "a minimum", "lengths_Å": {"O121–Ga2": 1.8}, "stiff_vibrations_per_cm": [3443, 3787], "bonded_neighbours_Å": {"Ga2": "O121 1.80, N22 1.95, N23 1.95, N6 1.95", "O121": "H123 0.96, Ga2 1.80"}, "bader_charges_e": {"Ga2": 1.76, "O121": -1.25}, "gap_eV": {"r²SCAN+rVV10": 2.71, "HSE06-D3(BJ)": 3.54}, "band_edges_from_the_vacuum_eV": {"r²SCAN+rVV10": {"highest_filled": -6.14, "lowest_empty": -3.43}, "HSE06-D3(BJ)": {"highest_filled": -6.57, "lowest_empty": -3.03}}, "dipole_e_Å": -0.02}, {"state": "the leaving gas", "is": "a molecule of C₂H₆", "lengths_Å": {"H122–C114": 1.09}, "bonded_neighbours_Å": {"C114": "H122 1.09, H120 1.09, H119 1.09, C115 1.52", "H122": "C114 1.09"}, "bader_charges_e": {"C114": 0.06, "H122": -0.02}, "homo_lumo_gap_eV": {"r²SCAN+rVV10": 8.37, "HSE06-D3(BJ)": 8.77}}]}, "structures": {"about": "Positions in Å of the reacting groups and the atoms that hold them, with the vacuum along +z. The slab is periodic in its plane, so two bonded atoms may be printed a cell apart. The minima and saddles are r²SCAN+rVV10's.", "the surface before the step": "Ga2 4.76 2.52 14.04; N6 4.76 4.50 13.86; N22 3.20 1.93 12.99; N23 6.33 1.93 13.00; C114 4.62 2.02 15.94; C115 3.16 1.84 16.37; H116 3.06 1.61 17.43; H117 2.58 2.76 16.20; H118 2.68 1.02 15.82; H119 5.17 1.09 16.10; H120 5.11 2.79 16.55", "the surface after the step": "Ga2 4.77 2.53 13.95; N6 4.77 4.49 13.87; N22 3.19 1.92 12.98; N23 6.34 1.92 12.98; O121 4.76 2.09 15.69; H123 4.76 1.13 15.78"}, "run_times": ["relaxations with the learned potential PET-MAD and D3(BJ) (120 atoms): 71 s on 8 vCPUs (AMD EPYC).", "search for the step's paths with the learned potential PET-MAD and D3(BJ), 2 runs (123 atoms): 10,581 to 11,322 s each on 16 vCPUs (AMD EPYC, Intel Xeon).", "search for the lowest product with the learned potential PET-MAD and D3(BJ) (123 atoms): 212 s on 16 vCPUs (Intel Xeon).", "r²SCAN+rVV10 relaxation in our DFT code, with the learned potential PET-MAD choosing the steps, 2 runs (115 to 120 atoms): 85 to 95 s each on 16 vCPUs (AMD EPYC).", "r²SCAN+rVV10 single point in our DFT code, with a search for lower electronic states, 2 runs (115 to 120 atoms): 154 to 456 s each on 16 vCPUs (AMD EPYC, Intel Xeon Platinum 8259CL).", "r²SCAN+rVV10 relaxation of a molecule in our DFT code, with the learned potential PET-MAD choosing the steps, 2 runs (3 to 8 atoms): 17 to 23 s each on 8 vCPUs (AMD EPYC, Intel Xeon).", "r²SCAN+rVV10 single point of a molecule in our DFT code, with a search for lower electronic states, 2 runs (3 to 8 atoms): 13 to 37 s each on 8 vCPUs (AMD EPYC, AMD EPYC 9755).", "rev-vdW-DF2 single point of a molecule in our DFT code, with a search for lower electronic states, 2 runs (3 to 8 atoms): 9 to 32 s each on 8 vCPUs (AMD EPYC, Intel Xeon).", "RPBE single point of a molecule in our DFT code, with a search for lower electronic states, 2 runs (3 to 8 atoms): 5 to 19 s each on 8 vCPUs (AMD EPYC, Intel Xeon).", "HSE06-D3(BJ) single point of a molecule in our DFT code, with a search for lower electronic states, 2 runs (3 to 8 atoms): 10 to 34 s each on 8 vCPUs (AMD EPYC, Intel Xeon).", "ωB97M-V single point of a molecule in our DFT code, with a search for lower electronic states, 2 runs (3 to 8 atoms): 30 to 72 s each on 8 vCPUs (AMD EPYC, Intel Xeon).", "rev-vdW-DF2 single point in our DFT code, with a search for lower electronic states, 2 runs (115 to 120 atoms): 150 to 156 s each on 16 vCPUs (AMD EPYC, AMD EPYC 9755).", "RPBE single point in our DFT code, with a search for lower electronic states, 2 runs (115 to 120 atoms): 128 to 237 s each on 16 vCPUs (AMD EPYC 9755, Intel Xeon).", "HSE06-D3(BJ) single point in our DFT code, with a search for lower electronic states, 2 runs (115 to 120 atoms): 28 to 31 s each on one H100.", "ωB97M-V single point in our DFT code, with a search for lower electronic states, 2 runs (115 to 120 atoms): 70 to 72 s each on one H100.", "r²SCAN+rVV10 force constants by finite differences in our DFT code, 2 runs (115 to 120 atoms): 1,293 to 1,586 s each on 16 vCPUs (Intel Xeon).", "r²SCAN+rVV10 force constants by finite differences in our DFT code, 2 runs (3 to 8 atoms): 33 to 206 s each on 8 vCPUs (AMD EPYC, Intel Xeon)."]}